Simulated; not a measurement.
{"formula": "Sc3PdCu8", "space_group": "P3m1", "property": "plasma frequency and Fermi velocity", "method": {"name": "r²SCAN", "program": "The DFT code and BoltzTraP2 26.3.1", "known_error": "In our tests on 28 metals, its plasma frequencies missed the measured ones by 13% in the median and were mostly too high, most of all in the magnets Fe and FeSn, at 1.7 and 2.6 times the measured."}, "notes": ["BoltzTraP2 interpolated the bands from 1102 irreducible k-points. The sums over the Fermi surface are at 300 K, without spin–orbit coupling. The plasma frequency is Drude's, unscreened. All electrons are taken to have one mean free path λ, which isn't calculated. Correlations that make electrons heavier are left out."], "values": {"plasma_frequency_eV": 3.14, "rms_fermi_velocity_1e5_m_per_s": 2.91, "resistivity_times_mean_free_path_1e-16_ohm_m2": 16.3, "lowest_plasma_frequency_eV": 2.68, "highest_plasma_frequency_eV": 3.35, "resistivity_times_mean_free_path_along_best_axis_1e-16_ohm_m2": 13.9, "resistivity_times_mean_free_path_along_worst_axis_1e-16_ohm_m2": 24.4}, "structure": {"cell": {"a": 4.915, "c": 8.09}, "sites": [["Sc", "1a", 0, 0, 0], ["Sc", "1a", 0, 0, 0.3955], ["Sc", "1b", "1/3", "2/3", 0.5582], ["Pd", "1b", "1/3", "2/3", 0.9095], ["Cu", "1c", "2/3", "1/3", 0.456], ["Cu", "1c", "2/3", "1/3", 0.962], ["Cu", "3d", 0.4968, 0.5032, 0.2105], ["Cu", "3d", 0.8336, 0.1664, 0.7121]], "relaxed_in": "r²SCAN", "starting_structure": "a calculated one from the Alexandria database"}, "ground_state": {"method": "r²SCAN", "program": "dft", "energy_above_hull_meV_per_atom": 22, "magnetic_order": "none"}, "notes_on_the_results": {"notes": ["The plasma frequency is 3.35 eV in the ab plane and 2.68 along c, with a root mean square of 3.14. On their own k-mesh, these sums have 0.63 states per eV and atom at the Fermi level.", "The resistivity times λ is 13.9 × 10⁻¹⁶ Ω m² in the ab plane and 24.4 along c, with a harmonic mean of 16.3."]}, "run_times": {"this_property": ["r²SCAN single point with band energies (12 atoms, 320 k-points, bands at 54 k-points): 32 s on 4 vCPUs (AMD EPYC).", "r²SCAN single point with band energies, 7 runs (12 atoms, 320 k-points): from 15 s (bands at 161 k-points) to 48 s (bands at 551 k-points) on 16 vCPUs (AMD EPYC), summing to 4.0 min.", "BoltzTraP2, band interpolation and Boltzmann transport, 4 runs (12 atoms, 8 bands): from 4 s (54 irreducible k-points) to 9 s (1,102 irreducible k-points) on 4 vCPUs (AMD EPYC), summing to 21 s.", "Together these used 68 vCPU-minutes."]}}